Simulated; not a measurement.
{"material": "amorphous SiO₂/largely crystalline HfO₂ with an oxide layer of 75% Ce and 25% Sc", "family": "dipole layers between amorphous silica and largely crystalline hafnia", "design": {"dopant": "Ce", "codopant": "Sc", "share": 25}, "added_cations_1e14_per_cm2": {"Ce": 5.44, "Sc": 1.81}, "method": "Learned potentials made this structure. NEP89 quenched the two films, and PET-MAD relaxed them, and then, with every mass set to 25 u, melted the middle of the stack at 5000 K, held it at 3200 K for 4.5 ps, cooled it to 1400 K in 9 ps and then to 100 K, and relaxed it. r²SCAN at 500 eV (PAW, Γ point, dipole correction) then relaxed it for up to 12 steps, towards 0.12 eV/Å. Atoms tagged 0 stayed where the potentials put them, and those tagged 2 moved as one body. The undoped stacks' and crystalline oxides' values were calculated beforehand in the DFT code, with the same PAW files. A threshold shift is the vacuum step of a blank, which is the same stack with a layer of HfO₂, less this stack's.", "check_against_measurements": "This method missed its check: for six elements, differences between mean shifts were 0.32 V off, where 0.25 was allowed and predicting no change gives 0.44. That supports a large change's direction, and not its size. The other quantities are unchecked. No measured shift was compared for Ce. Measured with Sc alone, in other stacks: −0.05 V for a whole film of its oxide, with fixed charge taken out (Adachi et al., ECS Transactions 11(4), 157, 2007).", "limits": "There is no silicon channel, gate metal or fixed charge, and the layer was put at the interface by hand. The potentials have no explicit long-range electrostatics. PET-MAD's energies favour large dipoles more than r²SCAN's do, so it probably exaggerates differences between layers. The slab's free faces can set its gap. The melt's height is fixed by an assumed volume for each oxide, which the added thickness mostly repeats.", "note": "This is one small glass. Its step scatters from glass to glass by 0.6 to 1.2 V, depending on the layer, so only the mean of many is a prediction. A state's shares are as the DFT code divides it among the atoms, and another division would give other shares.", "zero_of_the_shifts": "The blank only adds HfO₂ to HfO₂, which should shift nothing, yet its vacuum step lies 0.26 ± 0.05 V from that of the stack with no layer, for an unknown cause. So the zero of these shifts is unsure by about that much, and those from the blank were mostly more negative than the measured ones.", "threshold_shift_of_all_cells_V": {"mean": -0.376, "standard_error": 0.057, "cells": 125, "mean_from_the_stack_with_no_layer": -0.111}, "r2SCAN": {"vacuum_step_hafnia_less_silica_eV": -1.545, "slab_gap_eV": 1.569, "highest_filled_state_shares": {"O": 0.94, "Si": 0.01, "Hf": 0.02, "Ce": 0.03, "Sc": 0.0}, "lowest_empty_state_shares": {"O": 0.03, "Si": 0.0, "Hf": 0.0, "Ce": 0.97, "Sc": 0.0}, "threshold_shift_V": 0.156, "largest_force_left_eV_per_angstrom": 0.072, "dopants": {"Ce": {"effective_coordination_number": 4.95, "oxygen_bond_angstrom": 2.228, "share_of_its_oxygens_on_Si": 0.32, "share_of_its_oxygens_on_Hf": 0.64}, "Sc": {"effective_coordination_number": 4.83, "oxygen_bond_angstrom": 2.044, "share_of_its_oxygens_on_Si": 0.4, "share_of_its_oxygens_on_Hf": 0.5}}, "Si_O_Si_bridges": 40, "oxygens_on_one_Si": 16, "O_O_bonds": 0}, "structure_from_the_learned_potentials": {"cell_angstrom": [10.5, 10.5, 29.0], "elements": "O O O Si O O Si Si O O O O O O Si O O Si Si O O O Si O O Si Si Si Si O O O Si Si O O O O O O O O O Si O Si O O O O O O Si Si Si O Si O Si O Si O O Si O Si Si O O O O O O O Hf O O O Hf O O O Hf O O O O Hf Hf Hf O Hf Hf Hf O Hf Hf O Hf O Hf Hf O O O Hf Hf O O O O O Hf O O O Hf O O O Hf Hf O Hf O Hf Hf O O O O O O O O O Hf O O O O O O O O O O O Ce O O Ce Ce O O Ce O O O O O Sc Ce O Ce Sc O", "tags": "00101011101100111000011000001111010101111000110011001100011111110000110021212221121112122211212111211121221221111212221222212111111222112222121211111111111111111111111", "positions_angstrom": [[1.993, 1.491, 8.851], [4.124, 2.274, 7.454], [1.209, 0.037, 11.394], [9.264, 4.665, 5.93], [8.608, 8.85, 9.987], [5.684, 2.677, 5.423], [4.649, 10.013, 9.533], [3.816, 4.195, 11.059], [8.203, 0.768, 10.329], [8.797, 4.752, 7.484], [9.668, 4.418, 15.98], [0.805, 5.689, 9.562], [2.145, 7.383, 7.914], [10.11, 0.345, 8.606], [6.642, 5.356, 10.678], [0.106, 5.431, 12.142], [3.593, 3.668, 9.556], [0.971, 0.713, 7.844], [4.201, 2.12, 5.848], [4.209, 0.537, 5.486], [8.827, 8.846, 5.939], [4.045, 2.848, 11.961], [8.714, 10.265, 9.191], [0.707, 1.694, 6.561], [6.186, 9.282, 5.919], [2.077, 8.446, 6.681], [9.853, 7.606, 6.249], [4.667, 9.713, 6.307], [5.092, 1.659, 11.539], [7.934, 6.328, 14.132], [8.848, 10.391, 14.041], [6.715, 4.703, 9.18], [0.854, 7.152, 8.879], [2.906, 4.116, 16.253], [7.365, 2.613, 7.553], [5.125, 5.123, 11.21], [4.688, 10.034, 7.895], [0.603, 2.69, 13.702], [3.838, 3.796, 17.641], [0.988, 8.205, 10.123], [10.416, 7.527, 14.064], [10.065, 7.369, 7.876], [2.804, 2.816, 5.275], [7.881, 3.848, 8.471], [4.7, 1.043, 10.077], [8.072, 2.265, 10.932], [1.689, 9.894, 7.286], [1.978, 3.761, 7.552], [0.959, 3.29, 10.744], [6.915, 6.909, 10.395], [3.549, 8.567, 6.006], [7.71, 10.076, 7.943], [1.064, 1.878, 14.992], [1.059, 4.875, 10.955], [2.926, 2.761, 8.421], [8.186, 3.61, 5.257], [1.425, 3.113, 6.167], [5.92, 9.256, 10.246], [8.998, 0.22, 15.603], [9.066, 2.449, 12.168], [7.238, 8.424, 10.754], [7.605, 4.849, 11.864], [6.516, 2.412, 11.341], [1.954, 9.156, 11.063], [9.304, 6.249, 5.513], [7.235, 2.443, 5.931], [7.643, 9.903, 6.332], [7.726, 0.898, 5.64], [8.652, 3.199, 9.723], [2.589, 5.137, 11.524], [0.268, 4.088, 5.596], [0.856, 7.983, 5.698], [8.263, 4.931, 23.691], [4.036, 9.758, 17.931], [1.719, 3.178, 23.315], [4.184, 4.87, 20.035], [8.261, 1.432, 23.687], [0.247, 10.179, 21.93], [9.634, 8.428, 22.216], [1.75, 0.451, 14.722], [10.17, 1.459, 15.915], [0.245, 3.18, 21.928], [2.844, 10.143, 19.563], [9.856, 6.723, 18.031], [4.466, 0.983, 16.116], [2.97, 10.186, 21.732], [4.016, 8.495, 20.202], [1.719, 10.179, 23.317], [1.72, 6.678, 23.311], [6.97, 6.678, 23.319], [7.375, 3.648, 14.593], [0.225, 1.452, 18.621], [4.386, 8.431, 22.213], [2.891, 10.185, 16.19], [3.014, 8.431, 23.683], [0.142, 8.625, 17.733], [2.905, 6.798, 19.612], [9.1, 8.392, 20.07], [6.966, 3.178, 23.316], [6.813, 6.946, 18.457], [2.784, 3.275, 19.549], [8.2, 3.071, 16.307], [0.571, 1.43, 23.743], [1.32, 3.091, 18.168], [3.014, 4.928, 23.681], [9.633, 1.429, 22.216], [8.47, 8.34, 14.156], [5.822, 8.433, 23.743], [5.495, 3.178, 21.925], [9.613, 10.272, 18.305], [6.703, 9.733, 18.198], [6.728, 3.419, 17.669], [0.219, 4.814, 17.807], [2.972, 6.68, 21.727], [1.68, 5.2, 19.363], [5.498, 6.681, 21.929], [4.381, 1.428, 22.216], [0.572, 4.932, 23.741], [5.077, 0.498, 12.657], [8.221, 10.179, 21.732], [6.969, 10.179, 23.315], [9.631, 4.929, 22.216], [8.264, 8.429, 23.689], [8.384, 6.562, 19.61], [0.573, 8.426, 23.742], [5.527, 5.151, 18.296], [7.972, 3.183, 19.656], [2.145, 2.729, 15.832], [9.47, 4.862, 19.994], [1.595, 0.073, 17.8], [4.159, 6.702, 18.075], [8.22, 6.679, 21.733], [0.248, 6.678, 21.921], [5.821, 4.929, 23.74], [1.62, 1.389, 20.026], [1.494, 8.425, 16.264], [4.384, 4.929, 22.211], [5.82, 1.428, 23.742], [2.967, 3.175, 21.728], [3.012, 1.431, 23.691], [6.889, 1.486, 19.572], [8.217, 3.183, 21.731], [4.835, 6.947, 13.351], [5.5, 10.18, 21.923], [4.078, 1.494, 19.706], [7.362, 8.611, 12.373], [6.627, 8.624, 15.058], [6.909, 4.889, 19.799], [5.676, 8.174, 17.042], [5.931, 5.85, 16.338], [1.597, 8.35, 19.223], [9.15, 4.635, 13.452], [5.802, 5.295, 14.308], [3.324, 9.325, 10.15], [2.454, 8.447, 12.485], [1.882, 7.372, 14.343], [9.371, 1.512, 20.157], [1.759, 5.265, 16.532], [3.83, 8.704, 15.196], [9.253, 9.162, 16.112], [9.319, 3.063, 18.116], [8.113, 10.246, 19.635], [5.569, 1.144, 17.837], [7.764, 1.07, 16.28], [5.084, 8.972, 13.323], [0.49, 1.806, 11.895], [3.817, 4.636, 15.025]]}, "structure_after_r2SCAN": {"cell_angstrom": [10.5, 10.5, 29.0], "elements": "O O O Si O O Si Si O O O O O O Si O O Si Si O O O Si O O Si Si Si Si O O O Si Si O O O O O O O O O Si O Si O O O O O O Si Si Si O Si O Si O Si O O Si O Si Si O O O O O O O Hf O O O Hf O O O Hf O O O O Hf Hf Hf O Hf Hf Hf O Hf Hf O Hf O Hf Hf O O O Hf Hf O O O O O Hf O O O Hf O O O Hf Hf O Hf O Hf Hf O O O O O O O O O Hf O O O O O O O O O O O Ce O O Ce Ce O O Ce O O O O O Sc Ce O Ce Sc O", "tags": "00101011101100111000011000001111010101111000110011001100011111110000110021212221121112122211212111211121221221111212221222212111111222112222121211111111111111111111111", "positions_angstrom": [[1.993, 1.491, 8.851], [4.124, 2.274, 7.454], [1.176, 0.063, 11.321], [9.264, 4.665, 5.93], [8.606, 8.856, 9.964], [5.684, 2.677, 5.423], [4.618, 10.061, 9.513], [3.816, 4.226, 11.021], [8.209, 0.782, 10.324], [8.797, 4.752, 7.484], [9.571, 4.471, 15.709], [0.794, 5.69, 9.541], [2.145, 7.383, 7.914], [10.11, 0.345, 8.606], [6.612, 5.416, 10.567], [0.196, 5.54, 12.146], [3.605, 3.692, 9.53], [0.971, 0.713, 7.844], [4.201, 2.12, 5.848], [4.209, 0.537, 5.486], [8.827, 8.846, 5.939], [4.028, 2.896, 11.942], [8.715, 10.278, 9.181], [0.707, 1.694, 6.561], [6.186, 9.282, 5.919], [2.077, 8.446, 6.681], [9.853, 7.606, 6.249], [4.667, 9.713, 6.307], [5.058, 1.704, 11.5], [7.869, 6.372, 14.023], [8.777, 10.433, 13.805], [6.678, 4.694, 9.117], [0.854, 7.152, 8.879], [2.818, 4.174, 15.992], [7.365, 2.613, 7.553], [5.135, 5.139, 11.186], [4.688, 10.034, 7.895], [0.561, 2.834, 13.556], [3.738, 3.885, 17.382], [0.97, 8.219, 10.104], [10.336, 7.578, 13.93], [10.065, 7.369, 7.876], [2.804, 2.816, 5.275], [7.881, 3.848, 8.471], [4.65, 1.096, 10.041], [8.039, 2.278, 10.91], [1.689, 9.894, 7.286], [1.978, 3.761, 7.552], [0.94, 3.336, 10.737], [6.799, 6.966, 10.206], [3.549, 8.567, 6.006], [7.71, 10.076, 7.943], [0.978, 1.954, 14.809], [1.08, 4.916, 10.94], [2.926, 2.761, 8.421], [8.186, 3.61, 5.257], [1.425, 3.113, 6.167], [5.902, 9.339, 10.23], [8.902, 0.286, 15.36], [9.013, 2.5, 12.15], [7.199, 8.44, 10.65], [7.625, 4.973, 11.727], [6.485, 2.448, 11.296], [1.919, 9.182, 11.025], [9.304, 6.249, 5.513], [7.235, 2.443, 5.931], [7.643, 9.903, 6.332], [7.726, 0.898, 5.64], [8.649, 3.216, 9.723], [2.614, 5.191, 11.472], [0.268, 4.088, 5.596], [0.856, 7.983, 5.698], [8.14, 5.05, 23.403], [3.914, 9.877, 17.666], [1.596, 3.297, 23.027], [4.06, 4.996, 19.756], [8.138, 1.55, 23.398], [0.124, 10.298, 21.641], [9.511, 8.547, 21.928], [1.629, 0.526, 14.473], [10.069, 1.527, 15.696], [0.122, 3.299, 21.639], [2.719, 10.249, 19.293], [9.723, 6.808, 17.743], [4.348, 1.027, 15.819], [2.847, 10.305, 21.443], [3.914, 8.612, 19.907], [1.597, 10.298, 23.029], [1.597, 6.796, 23.022], [6.847, 6.797, 23.03], [7.285, 3.709, 14.373], [0.116, 1.558, 18.361], [4.263, 8.55, 21.925], [2.766, 10.238, 15.938], [2.891, 8.55, 23.395], [-0.004, 8.718, 17.543], [2.794, 6.915, 19.338], [9.005, 8.499, 19.75], [6.844, 3.297, 23.027], [6.67, 7.049, 18.21], [2.678, 3.383, 19.281], [8.098, 3.113, 16.072], [0.448, 1.549, 23.455], [1.202, 3.209, 17.935], [2.891, 5.047, 23.393], [9.51, 1.548, 21.927], [8.4, 8.358, 14.008], [5.7, 8.551, 23.455], [5.373, 3.297, 21.637], [9.486, 10.398, 18.043], [6.57, 9.845, 17.911], [6.614, 3.51, 17.389], [0.103, 4.909, 17.548], [2.849, 6.799, 21.439], [1.56, 5.345, 19.05], [5.375, 6.799, 21.64], [4.258, 1.547, 21.927], [0.45, 5.05, 23.453], [5.037, 0.55, 12.614], [8.098, 10.298, 21.444], [6.846, 10.298, 23.027], [9.509, 5.048, 21.928], [8.141, 8.548, 23.401], [8.263, 6.667, 19.328], [0.45, 8.545, 23.454], [5.417, 5.254, 18.023], [7.85, 3.283, 19.384], [2.073, 2.752, 15.673], [9.353, 4.972, 19.711], [1.473, 0.169, 17.536], [4.023, 6.799, 17.781], [8.097, 6.798, 21.445], [0.125, 6.797, 21.633], [5.699, 5.048, 23.452], [1.5, 1.484, 19.766], [1.371, 8.467, 16.068], [4.262, 5.048, 21.923], [5.697, 1.547, 23.454], [2.844, 3.293, 21.44], [2.89, 1.549, 23.403], [6.771, 1.595, 19.281], [8.095, 3.301, 21.443], [4.711, 6.976, 13.19], [5.377, 10.299, 21.634], [3.96, 1.627, 19.409], [7.29, 8.563, 12.263], [6.515, 8.688, 14.852], [6.793, 4.991, 19.523], [5.525, 8.271, 16.804], [5.806, 5.93, 16.089], [1.477, 8.47, 18.99], [9.149, 4.691, 13.325], [5.746, 5.318, 14.057], [3.327, 9.35, 10.175], [2.398, 8.478, 12.445], [1.802, 7.302, 14.24], [9.246, 1.631, 19.876], [1.655, 5.325, 16.22], [3.729, 8.732, 15.017], [9.137, 9.234, 15.9], [9.213, 3.174, 17.851], [7.969, 10.361, 19.351], [5.428, 1.261, 17.553], [7.655, 1.134, 16.008], [4.986, 8.988, 13.116], [0.427, 1.82, 11.813], [3.723, 4.671, 14.762]]}, "run_times": ["melt and quench of 2 cells with the learned potential PET-MAD, 64 runs (167 atoms): 2,553 to 7,236 s each on 4 vCPUs (AMD EPYC, Intel Xeon).", "r²SCAN relaxation, 128 runs (167 atoms): 514 to 8,829 s each on 16 vCPUs (AMD EPYC, Intel Xeon).", "HSE06 single point, 4 runs (167 atoms): 463 to 1,348 s each on 16 vCPUs (AMD EPYC, Intel Xeon)."]}